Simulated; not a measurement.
{"formula": "CaMoO4", "space_group": "C2/m", "property": "electronic permittivity and Born charges", "method": {"name": "HSE06 perturbation theory, with the ions held, on the structure from r²SCAN", "program": "dft", "known_error": "In our tests of HSE06 on 19 crystals without moments, the electronic permittivity was typically 2% from the measured one, and at worst 35% too low."}, "notes": ["The indices and the reflectance, at normal incidence, hold well below the gap and above the vibrations, and the polarisability is by Clausius and Mossotti's relation. A single permittivity is a mean over directions, and the single index and the reflectance follow from the mean electronic permittivity. The principal indices are listed lowest first, and the birefringence is their spread.", "Tensors have x along a and y in the plane of a and b, and a Born tensor is that of the atom at its site's listed position, with a row for each direction of the field. An element's sites are numbered in the structure's order.", "The structure's stability wasn't tested in HSE06.", "The remaining notes are on the crystal's structure and ground state.", "In a wide-gap oxide of Ti, V, Nb, Ta, Mo or W, the gap in r²SCAN is typically 0 to 15% below the measured edge of absorption, by our tests."], "caution": "The crystal's structure or ground state is in some doubt; see the notes after the results.", "structure": {"cell": {"a": 10.997, "b": 10.059, "c": 7.465, "beta": 103.58}, "sites": [["Ca", "4g", 0, 0.1879, 0], ["Ca", "4i", 0.2117, 0, 0.3663], ["Mo", "4h", 0, 0.25, 0.5], ["Mo", "4i", 0.2684, 0, 0.9029], ["O", "4i", 0.1453, 0, 0.0316], ["O", "4i", 0.202, 0, 0.6658], ["O", "8j", 0.0445, 0.1551, 0.3218], ["O", "8j", 0.1272, 0.3491, 0.6037], ["O", "8j", 0.1418, 0.3566, 0.0397]], "relaxed_in": "r²SCAN", "starting_structure": "a guess, made by putting other elements into another crystal's structure, and relaxing or resizing it with learned potentials"}, "values": {"electronic_permittivity": 2.85, "refractive_index": 1.69, "principal_refractive_indices": [1.678, 1.685, 1.698], "birefringence": 0.021, "reflectance_below_the_gap": 0.065, "electronic_polarisability_Å3_per_formula_unit": 9.13, "electronic_permittivity_tensor": [[2.87, 0, -0.02], [0, 2.82, 0], [-0.02, 0, 2.86]], "born_charges_e": [{"site": "Ca1", "mean": 2.87, "tensor": [[2.77, 0, -0.11], [0, 2.92, 0], [0.03, 0, 2.93]]}, {"site": "Ca2", "mean": 2.87, "tensor": [[3.08, 0, -0.08], [0, 2.78, 0], [-0.2, 0, 2.76]]}, {"site": "Mo1", "mean": 3.84, "tensor": [[4.02, 0, -0.19], [0, 3.73, 0], [-0.01, 0, 3.77]]}, {"site": "Mo2", "mean": 3.85, "tensor": [[3.77, 0, 0.11], [0, 3.74, 0], [-0.02, 0, 4.04]]}, {"site": "O1", "mean": -2.03, "tensor": [[-2.79, 0, 0.96], [0, -1.35, 0], [1.01, 0, -1.95]]}, {"site": "O2", "mean": -1.61, "tensor": [[-0.85, 0, -0.38], [0, -0.76, 0], [-0.31, 0, -3.22]]}, {"site": "O3", "mean": -1.85, "tensor": [[-1.58, 0.74, 0.8], [0.7, -1.63, -0.73], [0.56, -0.66, -2.34]]}, {"site": "O4", "mean": -1.51, "tensor": [[-1.96, -1.04, -0.64], [-1.06, -1.57, -0.53], [-0.53, -0.38, -0.99]]}, {"site": "O5", "mean": -1.54, "tensor": [[-1.46, -1.16, -0.32], [-1.03, -2.33, -0.49], [-0.29, -0.48, -0.83]]}]}, "measured": ["Measured on CaMoO4 (powellite, I41/a): refractive index 1.97 (at 589 nm, single listed index).", "Measured on CaMoO4 (powellite, tetragonal, I41/a): refractive index 1.974 (at 589 nm).", "Measured on CaMoO4 (powellite, I41/a): size of the birefringence 0.011 (at 589 nm)."], "ground_state": {"method": "r²SCAN", "program": "dft", "energy_above_hull_meV_per_atom": 70, "magnetic_order": "none"}, "notes_on_the_results": {"notes": ["The remaining notes are on the crystal's structure and ground state.", "The crystal lies 70 meV per atom above another structure of this formula, a measured one (COD 1570754) in space group I4_1/a."]}, "run_times": {"this_property": ["HSE06 single point (24 atoms, 9 k-points): 15 s on 16 vCPUs (AMD EPYC).", "HSE06 DFPT permittivity and Born charges with their ground state (24 atoms, 9 k-points, further k-points of its own for the field's response): 80 s on 16 vCPUs (AMD EPYC).", "Together these used 25 vCPU-minutes."]}}